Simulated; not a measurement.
{"formula": "Ti6NbCo5", "space_group": "Immm", "property": "magnetic ground state among collinear orders", "method": {"name": "r²SCAN", "program": "dft", "known_error": "On metals of V to Ni other than oxides and halides in our tests, it told rightly whether a magnet has a net moment or is an antiferromagnet in 82 of 96, made strong magnets' net moments 14% too large on average, and gave moments to 13 of 22 that have no magnetic order. Its competing phases and elements may have used any of our builds. Put on one zero, their energies agreed within 0.13 meV per atom in nine of ten, but about one magnetic run in fifty ended in another state."}, "notes": ["The moments are spins alone, and a site's is that within a sphere whose radius is about 0.4 of its atom's shortest bond.", "A label such as Ti1 counts that element's sites, in the structure's order.", "The polarisation is averaged over about 0.1 eV.", "Moments that are too large can reverse the polarisation's sign, as they do in iron.", "r²SCAN puts the magnetic metals Cr, Fe and Co too low in energy beside many of their compounds, so one that has been made can seem unstable, most of all where that element is among its competing phases.", "In our tests r²SCAN made most magnetic metals' net moments too large, a few by over half. A weak moment can be several times too large, and even a large one may not be real."], "caution": "Some of these results are doubtful; see the notes after them.", "structure": {"cell": {"a": 4.277, "b": 6.056, "c": 12.853}, "sites": [["Ti", "4g", 0, 0.2568, 0], ["Ti", "8l", 0, 0.2471, 0.3308], ["Nb", "2b", 0, 0.5, 0.5], ["Co", "2c", 0.5, 0.5, 0], ["Co", "4i", 0, 0, 0.17], ["Co", "4j", 0.5, 0, 0.3312]], "relaxed_in": "r²SCAN", "starting_structure": "a calculated one from the Alexandria database"}, "values": {"magnetic_order": "ferromagnetic", "kind_of_order_is_decided_in_this_method": true, "net_moment_μB_per_formula_unit": 2.62, "magnetisation_T": 0.18, "site_moments_μB": {"Ti1": -0.3, "Ti2": -0.35, "Co1": 1.24, "Co2": 1.16, "Co3": 1.35}, "spin_polarisation_at_fermi_level_percent": 35, "list_of_orders": [{"order": "parallel spins", "energy_meV_per_magnetic_atom": 0}, {"order": "spins opposed in 1/4 of the Co2–Co3 pairs at 2.98 Å, none at 3.03 Å and half of the Co1–Co2 pairs at 4.24 Å", "energy_meV_per_magnetic_atom": 35}, {"order": "spins opposed in all of the Co2–Co3 pairs at 2.98 Å, none at 3.03 Å and all of the Co1–Co2 pairs at 4.24 Å", "energy_meV_per_magnetic_atom": 42}]}, "ground_state": {"method": "r²SCAN", "program": "dft", "energy_above_hull_meV_per_atom": 63}, "notes_on_the_results": {"notes": ["By their coarse meshes of k-points, the list's energies can be several meV off.", "The opposed moments on Ti are too small to count in the order's name, and over 0.5 μB they would make it ferrimagnetic.", "This is the lowest state found from 25 collinear starts. The list's distances and energies, per Co, are from rougher runs with fewer k-points, on the structure relaxed from parallel spins. With the two compared states relaxed and with the full k-points, the best other state of short period (spins opposed in all of the Co2–Co3 pairs at 2.98 Å, none at 3.03 Å and all of Co1–Co2 at 4.24 Å) lies 41 meV per Co higher. An order that turns over less often, as with two layers up and two down, or unevenly, as with one spin in four, lies closer to parallel spins, at +35 meV per Co in the rougher runs, but isn't counted as the best other state. The list leaves out further states, from +46 up."]}}